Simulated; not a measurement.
{"formula": "MnOF", "space_group": "Pm", "property": "band gap", "method": {"name": "HSE06, without phonons or spin–orbit coupling", "program": "dft", "known_error": "In our tests HSE06 and r²SCAN disagreed on which magnets are half-metals, as on Co₂MnSi and Co₂FeSi, and we have no test of one spin's gap against measurement."}, "notes": ["HSE06 exaggerates a metal's splitting of the spins, and can make a half-metal of one that really has no such gap, or no moments.", "The calculation keeps the crystal's symmetry, so it could miss a gap that needs orbitals or charges to order, or atoms to pair.", "The remaining notes are on the crystal's structure and ground state.", "r²SCAN+U can choose the wrong magnetic order, or give one to a crystal that really has none."], "caution": "The crystal's structure or ground state is in some doubt; see the notes after the results.", "values": {"band_gap_eV": 0.0, "gap_of_one_spin_eV": 3.02, "sizes_of_the_largest_moments_within_atomic_spheres_μB": {"Mn": 3.6, "O": 0.17}}, "structure": {"cell": {"a": 4.746, "b": 3.003, "c": 18.907, "beta": 97.06}, "sites": [["Mn", "1a", 0, 0, 0], ["Mn", "1a", 0.0424, 0, 0.7504], ["Mn", "1a", 0.0804, 0, 0.5004], ["Mn", "1a", 0.9659, 0, 0.2516], ["Mn", "1b", 0.4823, 0.5, 0.1238], ["Mn", "1b", 0.5213, 0.5, 0.8752], ["Mn", "1b", 0.5619, 0.5, 0.6261], ["Mn", "1b", 0.5886, 0.5, 0.3774], ["O", "1a", 0.2859, 0, 0.0757], ["O", "1a", 0.333, 0, 0.8256], ["O", "1a", 0.3791, 0, 0.575], ["O", "1a", 0.6715, 0, 0.1734], ["O", "1a", 0.7102, 0, 0.9243], ["O", "1a", 0.7527, 0, 0.6752], ["O", "1a", 0.779, 0, 0.425], ["O", "1b", 0.8257, 0.5, 0.2992], ["F", "1a", 0.3414, 0, 0.3279], ["F", "1b", 0.1673, 0.5, 0.2079], ["F", "1b", 0.195, 0.5, 0.9533], ["F", "1b", 0.237, 0.5, 0.703], ["F", "1b", 0.2761, 0.5, 0.4495], ["F", "1b", 0.8022, 0.5, 0.0464], ["F", "1b", 0.8486, 0.5, 0.7971], ["F", "1b", 0.8895, 0.5, 0.5467]], "relaxed_in": "r²SCAN+U (U = 1.7 eV on Mn)", "starting_structure": "a calculated one from the Materials Project"}, "ground_state": {"method": "r²SCAN+U", "program": "dft", "energy_above_hull_meV_per_atom": 33, "band_gap_eV": 0.0, "magnetic_order": "ferrimagnetic", "kind_of_order_is_decided_in_this_method": false}, "notes_on_the_results": {"notes": ["It is a half-metal in HSE06: the minority spin has a gap of 3.02 eV, with the Fermi level about 2.0 eV above the gap's lower edge.", "In r²SCAN+U it is a half-metal too.", "The remaining notes are on the crystal's structure and ground state.", "Another structure of this formula, one from the Materials Project in space group Cmmm, lies 20 meV per atom below the crystal.", "The magnetic order is undecided, since the lowest states are too close to rank with confidence.", "The crystal comes out as a metal with its U, which suits insulators: a U favours moments, and an order of charges or orbitals that would open a gap can be missed."]}, "run_times": {"this_property": ["HSE06 single point with band energies, 2 runs (24 atoms, 60 k-points, bands at 5 k-points, spin-polarised): 5.2 to 16 min each on 16 vCPUs (Intel Xeon).", "PBEsol+U single point, 6 runs (24 atoms, 15 k-points, spin-polarised): 16 to 23 s each on 4 vCPUs (Intel Xeon), summing to 2.0 min.", "PBEsol+U search for the lowest filling of the orbitals (24 atoms, 15 k-points, spin-polarised, light settings): 35 s on 4 vCPUs (Intel Xeon).", "Together these used 5.7 vCPU-hours."]}}